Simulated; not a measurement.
{"formula": "Na3AmCl6", "space_group": "R3", "property": "effective masses", "method": {"name": "r²SCAN+rVV10 without spin–orbit coupling or phonons, as the bare bands' conductivity masses, averaged over each edge's carriers at 300 K", "program": "The DFT code and BoltzTraP2 26.3.1"}, "notes": ["A carrier's mass is the harmonic mean over directions.", "The distance to the next band is the least at one k-point, among the states within 0.1 eV of the edge.", "The masses are averaged over magnetic domains.", "A density-of-states mass is that of one band with both spins which would hold as many carriers.", "The moments are held in their order, which a real crystal may have lost at 300 K. Another order, even of nearly the same energy, can halve or double a heavy mass.", "Values are capped at 50 mₑ. A heavier mass is only rough, and the interpolation's noise can make it far too light.", "In reality an actinide's 5f bands are much changed by spin–orbit coupling and by correlation, which are left out, so the figures for any edge that is made of them are only a rough guide.", "Coordinates of k are in the reciprocal axes of the conventional cell.", "The remaining notes are on the crystal's structure and ground state.", "Nearly all the compounds of Am from which the hull is built are copies of like elements' compounds, so a missing competing phase is likelier than usual.", "A partly filled 5f shell has several states in r²SCAN, and a calculation can end in one that is up to 0.1 eV per atom above the lowest, with another gap and another ranking of the magnetic orders. In our tests against measurement, r²SCAN bound trivalent americium too weakly, by about 0.8 eV for each Am atom, and tetravalent by 0.4. So it can make americium divalent where it really isn't.", "The ground state's moments on americium are the spins alone, without the orbital moments that spin–orbit coupling brings. In trivalent americium, the usual kind, the orbital moment cancels the spin, so americium may really have no moment.", "r²SCAN puts the filled 5f levels of americium too high and the empty ones too low, so the real gap may be much wider than r²SCAN's, as it was by 1.5 to 2 eV in our tests of three dioxides.", "The ground state's two gaps alone don't show whether spin–orbit coupling has inverted the bands.", "With spin–orbit coupling a gap in r²SCAN+rVV10 is usually too narrow, unless the bands are inverted, so it needn't be nearer the real one than the gap without.", "r²SCAN+rVV10 can choose the wrong magnetic order, or give one to a crystal that really has none."], "caution": "Some of these results are doubtful; see the notes after them.", "structure": {"cell": {"a": 6.931, "c": 18.804}, "sites": [["Na", "3a", 0, 0, 0], ["Na", "3a", 0, 0, 0.1984], ["Na", "3a", 0, 0, 0.4951], ["Am", "3a", 0, 0, 0.6925], ["Cl", "9b", 0.0306, 0.3507, 0.7655], ["Cl", "9b", 0.0305, 0.6651, 0.2658]], "relaxed_in": "r²SCAN+rVV10", "starting_structure": "a guess, made by putting other elements into another crystal's structure, with its cell estimated from like compounds, by learned potentials and a fit to DFT's volumes"}, "values": {"electron_mass_mₑ": "over 50", "electron_masses_by_direction_mₑ": {"in the ab plane": "over 50", "along c": "over 50"}, "electron_density_of_states_mass_mₑ": 19, "effective_density_of_conduction_states_at_300_K_per_cm3": 2.1e+21, "conduction_bottom_at": "zone-boundary point k = (0, 0.5, 1)", "distance_to_the_next_conduction_band_of_its_spin_eV": 3.71, "distance_to_the_conduction_bottom_of_the_other_spin_eV": 2.56, "hole_mass_mₑ": 46, "hole_masses_by_direction_mₑ": {"in the ab plane": "over 50", "along c": 31}, "hole_density_of_states_mass_mₑ": 14, "effective_density_of_valence_states_at_300_K_per_cm3": 1.4e+21, "valence_top_at": "Γ", "distance_to_the_next_valence_band_of_its_spin_eV": 0.0, "distance_to_the_valence_top_of_the_other_spin_eV": 1.64}, "ground_state": {"method": "r²SCAN+rVV10", "program": "dft", "energy_above_hull_meV_per_atom": 31, "magnetic_order": "ferromagnetic", "kind_of_order_is_decided_in_this_method": false}, "notes_on_the_results": {"notes": ["Electrons, whose edge lies at the zone-boundary point k = (0, 0.5, 1): 150 mₑ in the ab plane and 170 along c, with a harmonic mean of 160. Their density-of-states mass, that of one band with both spins which would hold as many carriers as all their valleys do, is 19.0 mₑ. At the edge's own wavevector, the next band of its spin lies 3.73 eV higher. Among the states within 0.1 eV of the edge, that vertical distance falls to about 3.71 eV. The other spin's edge lies about 2.56 eV higher.", "Holes, whose edge lies at Γ: 61 mₑ in the ab plane and 30.7 along c, with a harmonic mean of 46.0. Their density-of-states mass, that of one band with both spins which would hold as many carriers as all their valleys do, is 14.3 mₑ. At the edge's own wavevector, the next band of its spin lies 0.02 eV lower. Among the states within 0.1 eV of the edge, that vertical distance falls to zero. The other spin's edge lies about 1.64 eV lower.", "HSE06 puts the conduction bottom at zone-boundary point k = (0.5, 0, 0.5), so the electrons' masses may differ from these.", "The gap of these bands, 0.71 eV, is well under HSE06's, 3.09, so their edges may be other states than the real ones, or have other shapes.", "The remaining notes are on the crystal's structure and ground state.", "The magnetic order is undecided, since the lowest states are too close to rank with confidence.", "A distortion to a lower symmetry strains the crystal by up to 1.3% and shifts atoms by up to 0.04 Å, which is averaged out in the structure that is given."], "on_the_method": {"known_error": "We have no test on magnets or on bands as narrow as its electrons' and holes', whose masses depend strongly on the functional, and whose real carriers often hop as small polarons."}}, "run_times": {"this_property": ["r²SCAN+rVV10 single point with band energies, 4 runs (10 atoms, 168 k-points, spin-polarised): from 64 s (bands at 112 k-points) to 3.2 min (bands at 320 k-points) on 16 vCPUs, summing to 7.9 min.", "BoltzTraP2, band interpolation and Boltzmann transport (10 atoms, 4 bands, 144 irreducible k-points): 4 s on 4 vCPUs (AMD EPYC).", "Together these used 2.1 vCPU-hours."]}}